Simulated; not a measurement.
{"material": "ZrN on O-terminated diamond(111)", "family": "contacts to diamond", "design": {"semiconductor": "diamond", "face": "(111)", "contact": "ZrN", "termination": "O"}, "name": "ZrN on O-terminated diamond(111)", "semiconductor": "diamond", "semiconductor_face": "(111)", "contact": "ZrN", "contact_structure": "rock salt", "contact_space_group": "Fm-3m", "spin": "none, so any magnetic order is left out", "terminating_element": "O", "segregated_element": null, "method": "Periodic cells of alternating semiconductor and contact, each with two interfaces and its own orientation of the contact, which takes the strain. The learned potential PET-MAD chose each cell's endings and arrangement. Our DFT code then relaxed all but the semiconductor's middle in r²SCAN (PAW, 480 eV). A barrier joins r²SCAN's Fermi level to the bulk's HSE06 band edges through the electrostatic potential in that middle, with spin–orbit coupling in the valence edge. It and the interface energy are means of the cell's two interfaces. The interface energy is against the bulk semiconductor and the strained contact, whose strain energy is the learned potential's, at the chemical potentials given, which are in the middle of any range that is left free, and against the pure element for any added atoms. That with no reservoir has each cell at the potentials that favour it least, of those that the two crystals allow. A relaxation has settled once its forces are under 0.12 eV/Å and the next step promises under 0.03 eV, or once they are under 0.35 eV/Å and two steps have gained under 0.03 eV.", "check_against_measurements": {"summary": "This method failed its comparison with measurements on such contacts. Against published hole barriers of 38 contacts on bare or terminated diamond, it was 0.62 eV off (root mean square), and 0.31 eV too high on average. The difference between two contacts or terminations was 0.66 eV off, which ties with the 0.67 eV of predicting none. Compounds and interface energies are unchecked. That comparison came before terminated faces were made to keep their order, and a rerun of most of those cases was no better. The calculated gap is 5.30 eV, against a measured 5.47 (as quoted by Baumann and Nemanich, Journal of Applied Physics 83, 2072, 1998). So these values are this method's, and aren't known to be a real contact's.", "properties": {}}, "notes": ["the interface energy includes the added atoms' binding, against their own gas or crystal, so it can be negative", "every interface is clean and at 0 K; the search lets the outer 3 to 4 Å of each crystal mix, which for a reactive metal can take up most or all of the contact, as that may be only 11 Å thick", "the search is short and can miss the lowest arrangement, and the barriers have no image lowering or band bending", "the k-mesh is shifted to leave out the zone's centre, so states at a band's very edge aren't sampled; a negative barrier means that the Fermi level lies in the band, and its size is rough", "VASP supplied the band edges' small steps from the k-mesh to the true extrema, and the spin–orbit shift", "each face has one terminating atom for each of its outer atoms, and the search favoured arrangements that keep that layer on it under the contact"], "electron_barrier_eV": 3.69, "hole_barrier_eV": 1.6, "hse06_band_gap_eV": 5.3, "interface_energy_J_per_m2": -5.89, "interface_energy_with_no_reservoir_J_per_m2": -4.81, "values_are": "means over the cells", "cells_without_a_result": 0, "barrier_standard_error_eV": 0.3, "barrier_standard_error_is": "from the 0.52 eV by which such a contact's cells usually scatter", "chemical_potentials_against_the_elements_eV": {"C": 0.0, "Zr": -1.94, "N": -1.94}, "cells": [{"contact_face": "(111)", "contact_strains_percent": [2.7, 2.7], "area_angstrom2": 38.4, "formula": "C154N20O14Zr24", "electron_barrier_eV": 3.47, "hole_barrier_eV": 1.82, "interface_energy_J_per_m2": -5.67, "k_mesh": [6, 6, 1], "largest_force_eV_per_angstrom": 0.319, "relaxation_settled": true, "thickest_mixed_layer_angstrom": 0.0, "contact_atoms": 44, "contact_atoms_over_3.6_angstrom_from_the_semiconductors": 36, "structure_from_the_learned_potential": {"lattice_angstrom": [[-1.259, 6.541, 0.0], [-5.035, -4.361, 0.0], [-0.013, -3.643, 39.789]], "species": ["Zr", "Zr", "Zr", "Zr", "N", "N", "N", "N", "Zr", "Zr", "Zr", "Zr", "O", "O", "O", "O", "O", "O", "O", "C", "C", "C", "C", "C", "C", "C", "C", "C", "C", "C", "C", "C", "C", "C", "C", "C", "C", "C", "C", "C", "C", "C", "C", "C", "C", "C", "C", "C", "C", "C", "C", "C", "C", "C", "C", "C", "C", "C", "C", "C", "C", "C", "C", "C", "C", "C", "C", "C", "C", "C", "C", "C", "C", "C", "C", "C", "C", "C", "C", "C", "C", "C", "C", "C", "C", "C", "C", "C", "C", "C", "C", "C", "C", "C", "C", "C", "C", "C", "C", "C", "C", "C", "C", "C", "C", "C", "C", "C", "C", "C", "C", "C", "C", "C", "C", "C", "C", "C", "C", "C", "C", "C", "C", "C", "C", "C", "C", "C", "C", "C", "C", "C", "C", "C", "C", "C", "C", "C", "C", "C", "C", "C", "C", "C", "C", "C", "C", "C", "C", "C", "C", "C", "C", "C", "C", "C", "C", "C", "C", "C", "C", "C", "C", "C", "C", "C", "C", "C", "C", "C", "C", "C", "C", "O", "O", "O", "O", "O", "O", "O", "Zr", "Zr", "Zr", "Zr", "N", "N", "N", "N", "Zr", "Zr", "Zr", "Zr", "N", "N", "N", "N", "Zr", "Zr", "Zr", "Zr", "N", "N", "N", "N", "Zr", "Zr", "Zr", "Zr", "N", "N", "N", "N"], "cartesian_positions_angstrom": [[-0.608, 0.397, -16.016], [-3.8, 1.453, -16.015], [-3.119, -1.84, -16.014], [-1.249, 3.636, -15.965], [-2.507, 0.001, -14.712], [-3.118, 3.343, -14.61], [-5.095, -2.2, -14.612], [-5.602, 1.041, -14.612], [-5.026, 2.907, -13.405], [-2.112, 1.792, -13.387], [-2.413, 5.299, -13.391], [-4.263, -0.551, -13.39], [-2.508, -0.001, -12.048], [-3.777, -2.129, -11.975], [-3.72, 2.172, -11.971], [-1.287, 6.511, -11.973], [-5.12, 0.079, -11.832], [-1.14, 2.232, -11.83], [-2.533, 4.247, -11.831], [-2.514, 0.007, -10.587], [-3.77, -2.158, -10.56], [-1.266, 6.538, -10.556], [-3.757, 2.185, -10.555], [-5.048, 0.025, -10.48], [-1.227, 2.198, -10.478], [-2.509, 4.345, -10.48], [-5.031, 2.916, -10.065], [-1.258, 0.727, -10.027], [-2.512, -1.445, -10.029], [-3.764, 0.737, -10.028], [-2.506, 2.904, -9.98], [-5.016, -1.437, -9.98], [-1.262, 5.098, -9.977], [-5.034, 2.911, -8.498], [-2.518, -1.449, -8.477], [-3.768, 0.725, -8.477], [-1.259, 0.723, -8.475], [-2.519, 2.903, -8.458], [-1.26, 5.105, -8.459], [-5.025, -1.447, -8.458], [-5.026, 1.463, -7.96], [-3.778, 3.634, -7.962], [-5.029, -2.905, -7.967], [-2.518, 1.452, -7.959], [-1.261, -0.722, -7.953], [-3.767, -0.726, -7.953], [-1.257, 3.643, -7.955], [-5.033, 1.457, -6.415], [-2.521, 1.452, -6.421], [-5.038, -2.913, -6.424], [-3.779, 3.64, -6.419], [-1.268, -0.726, -6.415], [-3.781, -0.725, -6.415], [-1.257, 3.631, -6.419], [-3.776, 2.186, -5.903], [-5.037, 0.002, -5.898], [-3.782, -2.181, -5.906], [-1.263, 6.54, -5.907], [-1.261, 2.176, -5.907], [-2.524, 0.002, -5.901], [-2.514, 4.361, -5.902], [-3.777, -2.181, -4.364], [-5.035, -0.004, -4.358], [-2.52, 0.0, -4.362], [-6.29, 2.18, -4.367], [-1.254, 2.176, -4.367], [-3.775, 2.179, -4.362], [-2.52, 4.359, -4.362], [-5.035, -1.457, -3.85], [-1.259, 5.088, -3.855], [-3.778, 0.727, -3.851], [-5.032, 2.906, -3.852], [-1.256, 0.723, -3.853], [-2.514, 2.905, -3.854], [-2.517, -1.453, -3.85], [-5.036, -1.454, -2.313], [-1.259, 5.088, -2.313], [-3.777, 0.727, -2.313], [-5.036, 2.907, -2.313], [-1.259, 0.727, -2.313], [-2.518, 2.907, -2.313], [-2.518, -1.454, -2.313], [-3.777, -0.727, -1.799], [-5.036, 1.454, -1.799], [-2.518, 1.454, -1.799], [-3.777, 3.634, -1.799], [-5.036, -2.907, -1.799], [-1.259, 3.634, -1.799], [-1.259, -0.727, -1.799], [-3.777, -0.727, -0.257], [-5.036, 1.454, -0.257], [-2.518, 1.454, -0.257], [-3.777, 3.634, -0.257], [-5.036, -2.907, -0.257], [-1.259, 3.634, -0.257], [-1.259, -0.727, -0.257], [-2.518, 0.0, 0.257], [-3.777, 2.18, 0.257], [-1.259, 2.18, 0.257], [-2.518, 4.361, 0.257], [-3.777, -2.18, 0.257], [-5.036, 0.0, 0.257], [-1.259, 6.541, 0.257], [-2.518, 0.0, 1.799], [-3.777, 2.18, 1.799], [-1.259, 2.18, 1.799], [-2.518, 4.361, 1.799], [-3.777, -2.18, 1.799], [-5.036, 0.0, 1.799], [-1.259, 6.541, 1.799], [-1.259, 0.727, 2.313], [-2.518, 2.907, 2.313], [-5.036, -1.454, 2.313], [-1.259, 5.088, 2.313], [-2.518, -1.454, 2.313], [-3.777, 0.727, 2.313], [-5.036, 2.907, 2.313], [-1.258, 0.723, 3.853], [-2.512, 2.901, 3.852], [-5.031, -1.457, 3.854], [-1.254, 5.087, 3.853], [-2.51, -1.459, 3.852], [-3.77, 0.722, 3.85], [-5.029, 2.907, 3.852], [-5.032, -2.913, 4.361], [-1.254, -0.731, 4.37], [-2.516, 1.45, 4.368], [-3.77, -0.731, 4.362], [-5.028, 1.452, 4.363], [-3.768, 3.63, 4.366], [-1.255, 3.631, 4.364], [-2.516, 1.449, 5.904], [-3.782, -0.73, 5.902], [-5.04, -2.911, 5.901], [-1.259, -0.73, 5.909], [-3.778, 3.631, 5.906], [-1.259, 3.635, 5.907], [-5.036, 1.449, 5.904], [-3.775, 2.176, 6.412], [-3.78, -2.184, 6.411], [-1.261, 2.178, 6.415], [-5.036, 0.0, 6.423], [-2.522, -0.005, 6.416], [-1.26, 6.536, 6.42], [-2.518, 4.356, 6.419], [-3.777, 2.18, 7.951], [-1.267, 2.181, 7.953], [-3.777, -2.176, 7.945], [-2.52, 0.006, 7.955], [-5.042, 0.008, 7.967], [-1.265, 6.542, 7.966], [-2.512, 4.362, 7.963], [-2.514, -1.446, 8.458], [-5.047, -1.454, 8.455], [-5.033, 2.905, 8.456], [-2.518, 2.902, 8.477], [-1.271, 0.73, 8.479], [-3.776, 0.737, 8.478], [-1.262, 5.092, 8.499], [-5.043, -1.455, 9.976], [-2.519, -1.439, 9.978], [-5.024, 2.91, 9.977], [-1.262, 0.731, 10.03], [-2.518, 2.909, 10.029], [-3.779, 0.732, 10.029], [-1.259, 5.091, 10.063], [-3.798, -0.736, 10.479], [-5.014, -2.915, 10.475], [-3.775, 3.663, 10.479], [-1.272, -0.718, 10.555], [-5.026, 1.468, 10.554], [-1.257, 3.622, 10.553], [-2.52, 1.457, 10.581], [-3.886, -0.77, 11.831], [-4.942, -2.975, 11.827], [-3.759, 3.754, 11.831], [-5.0, 1.493, 11.971], [-1.307, -0.713, 11.972], [-1.242, 3.587, 11.971], [-2.518, 1.452, 12.047], [-2.919, -0.339, 13.391], [-3.871, 2.696, 13.389], [-0.764, 2.005, 13.39], [-1.259, 5.089, 13.403], [-5.717, 2.596, 14.61], [-3.165, 4.65, 14.61], [-4.964, -0.709, 14.61], [-2.515, 1.454, 14.712], [-3.777, -2.181, 15.967], [-4.421, 1.059, 16.014], [-1.229, 0.002, 16.016], [-1.909, 3.295, 16.016], [-0.628, 1.821, 17.297], [-3.141, -0.37, 17.298], [-1.258, 5.085, 17.32], [-3.783, 2.901, 17.296], [-3.151, 4.72, 18.576], [-5.666, 2.543, 18.577], [-2.52, 1.451, 18.583], [-5.035, -0.731, 18.577], [-1.26, -0.004, 19.893], [-3.776, -2.186, 19.896], [-1.89, 3.264, 19.894], [-4.406, 1.087, 19.894], [-3.78, 2.902, 21.206], [-1.264, 5.085, 21.212], [-3.148, -0.366, 21.212], [-0.634, 1.81, 21.212], [-3.154, 4.722, 22.492], [-5.667, 2.531, 22.492], [-2.513, 1.451, 22.492], [-5.037, -0.733, 22.469]]}, "structure_relaxed_in_r2scan": {"lattice_angstrom": [[-1.259, 6.541, 0.0], [-5.035, -4.361, 0.0], [0.002, -3.604, 39.775]], "species": ["Zr", "Zr", "Zr", "Zr", "N", "N", "N", "N", "Zr", "Zr", "Zr", "Zr", "O", "O", "O", "O", "O", "O", "O", "C", "C", "C", "C", "C", "C", "C", "C", "C", "C", "C", "C", "C", "C", "C", "C", "C", "C", "C", "C", "C", "C", "C", "C", "C", "C", "C", "C", "C", "C", "C", "C", "C", "C", "C", "C", "C", "C", "C", "C", "C", "C", "C", "C", "C", "C", "C", "C", "C", "C", "C", "C", "C", "C", "C", "C", "C", "C", "C", "C", "C", "C", "C", "C", "C", "C", "C", "C", "C", "C", "C", "C", "C", "C", "C", "C", "C", "C", "C", "C", "C", "C", "C", "C", "C", "C", "C", "C", "C", "C", "C", "C", "C", "C", "C", "C", "C", "C", "C", "C", "C", "C", "C", "C", "C", "C", "C", "C", "C", "C", "C", "C", "C", "C", "C", "C", "C", "C", "C", "C", "C", "C", "C", "C", "C", "C", "C", "C", "C", "C", "C", "C", "C", "C", "C", "C", "C", "C", "C", "C", "C", "C", "C", "C", "C", "C", "C", "C", "C", "C", "C", "C", "C", "C", "O", "O", "O", "O", "O", "O", "O", "Zr", "Zr", "Zr", "Zr", "N", "N", "N", "N", "Zr", "Zr", "Zr", "Zr", "N", "N", "N", "N", "Zr", "Zr", "Zr", "Zr", "N", "N", "N", "N", "Zr", "Zr", "Zr", "Zr", "N", "N", "N", "N"], "cartesian_positions_angstrom": [[-0.612, 0.392, -15.998], [-3.809, 1.424, -15.988], [-3.124, -1.853, -15.994], [-1.248, 3.616, -15.934], [-2.512, -0.021, -14.746], [-3.101, 3.295, -14.66], [-5.086, -2.182, -14.65], [-5.642, 1.026, -14.649], [-5.03, 2.907, -13.429], [-2.09, 1.771, -13.402], [-2.433, 5.282, -13.408], [-4.264, -0.53, -13.405], [-2.516, -0.005, -12.054], [-3.789, -2.132, -11.979], [-3.722, 2.163, -11.984], [-1.299, 6.506, -11.985], [-5.129, 0.074, -11.841], [-1.149, 2.223, -11.833], [-2.541, 4.244, -11.841], [-2.516, 0.004, -10.586], [-3.781, -2.164, -10.564], [-1.268, 6.536, -10.569], [-3.765, 2.184, -10.568], [-5.053, 0.016, -10.493], [-1.24, 2.195, -10.485], [-2.523, 4.342, -10.494], [-5.036, 2.908, -10.066], [-1.257, 0.726, -10.035], [-2.522, -1.447, -10.034], [-3.773, 0.735, -10.036], [-2.519, 2.902, -9.985], [-5.028, -1.444, -9.987], [-1.269, 5.094, -9.988], [-5.04, 2.908, -8.497], [-2.526, -1.445, -8.481], [-3.775, 0.73, -8.482], [-1.264, 0.72, -8.481], [-2.519, 2.906, -8.462], [-1.268, 5.092, -8.464], [-5.036, -1.45, -8.465], [-5.04, 1.457, -7.97], [-3.783, 3.634, -7.967], [-5.036, -2.906, -7.965], [-2.522, 1.454, -7.961], [-1.264, -0.727, -7.958], [-3.78, -0.724, -7.958], [-1.26, 3.637, -7.954], [-5.036, 1.456, -6.426], [-2.516, 1.449, -6.42], [-5.037, -2.912, -6.42], [-3.781, 3.637, -6.421], [-1.264, -0.728, -6.422], [-3.773, -0.726, -6.416], [-1.262, 3.633, -6.422], [-3.777, 2.18, -5.912], [-5.038, -0.001, -5.906], [-3.779, -2.183, -5.907], [-1.262, 6.538, -5.907], [-1.26, 2.18, -5.907], [-2.513, -0.0, -5.899], [-2.519, 4.362, -5.906], [-3.781, -2.181, -4.369], [-5.04, 0.004, -4.363], [-2.523, -0.001, -4.364], [-6.298, 2.179, -4.366], [-1.264, 2.179, -4.366], [-3.78, 2.181, -4.368], [-2.519, 4.36, -4.364], [-5.038, -1.454, -3.857], [-1.262, 5.09, -3.85], [-3.778, 0.726, -3.85], [-5.04, 2.909, -3.855], [-1.264, 0.725, -3.854], [-2.521, 2.906, -3.85], [-2.523, -1.456, -3.855], [-5.036, -1.454, -2.313], [-1.259, 5.088, -2.313], [-3.777, 0.727, -2.313], [-5.036, 2.907, -2.313], [-1.259, 0.727, -2.313], [-2.518, 2.907, -2.313], [-2.518, -1.454, -2.313], [-3.777, -0.727, -1.799], [-5.036, 1.454, -1.799], [-2.518, 1.454, -1.799], [-3.777, 3.634, -1.799], [-5.036, -2.907, -1.799], [-1.259, 3.634, -1.799], [-1.259, -0.727, -1.799], [-3.777, -0.727, -0.257], [-5.036, 1.454, -0.257], [-2.518, 1.454, -0.257], [-3.777, 3.634, -0.257], [-5.036, -2.907, -0.257], [-1.259, 3.634, -0.257], [-1.259, -0.727, -0.257], [-2.518, 0.0, 0.257], [-3.777, 2.18, 0.257], [-1.259, 2.18, 0.257], [-2.518, 4.361, 0.257], [-3.777, -2.18, 0.257], [-5.036, 0.0, 0.257], [-1.259, 6.541, 0.257], [-2.518, 0.0, 1.799], [-3.777, 2.18, 1.799], [-1.259, 2.18, 1.799], [-2.518, 4.361, 1.799], [-3.777, -2.18, 1.799], [-5.036, 0.0, 1.799], [-1.259, 6.541, 1.799], [-1.259, 0.727, 2.313], [-2.518, 2.907, 2.313], [-5.036, -1.454, 2.313], [-1.259, 5.088, 2.313], [-2.518, -1.454, 2.313], [-3.777, 0.727, 2.313], [-5.036, 2.907, 2.313], [-1.26, 0.724, 3.851], [-2.52, 2.906, 3.853], [-5.039, -1.455, 3.853], [-1.261, 5.084, 3.854], [-2.52, -1.456, 3.854], [-3.78, 0.723, 3.852], [-5.038, 2.904, 3.855], [-5.038, -2.91, 4.367], [-1.261, -0.73, 4.364], [-2.519, 1.45, 4.36], [-3.78, -0.729, 4.366], [-5.037, 1.449, 4.364], [-3.778, 3.631, 4.366], [-1.26, 3.63, 4.368], [-2.515, 1.45, 5.898], [-3.775, -0.728, 5.907], [-5.032, -2.912, 5.909], [-1.256, -0.728, 5.906], [-3.77, 3.633, 5.906], [-1.259, 3.63, 5.907], [-5.035, 1.452, 5.905], [-3.77, 2.176, 6.413], [-3.772, -2.183, 6.417], [-1.259, 2.174, 6.415], [-5.037, -0.0, 6.421], [-2.516, -0.0, 6.414], [-1.259, 6.534, 6.423], [-2.51, 4.36, 6.423], [-3.774, 2.18, 7.954], [-1.263, 2.175, 7.954], [-3.779, -2.183, 7.95], [-2.526, -0.0, 7.952], [-5.039, -0.001, 7.967], [-1.264, 6.538, 7.967], [-2.519, 4.358, 7.967], [-2.519, -1.451, 8.46], [-5.044, -1.46, 8.46], [-5.033, 2.901, 8.461], [-2.512, 2.899, 8.482], [-1.274, 0.721, 8.479], [-3.778, 0.734, 8.48], [-1.262, 5.085, 8.493], [-5.042, -1.456, 9.984], [-2.515, -1.443, 9.983], [-5.026, 2.9, 9.984], [-1.263, 0.725, 10.034], [-2.513, 2.904, 10.036], [-3.773, 0.734, 10.034], [-1.258, 5.087, 10.064], [-3.793, -0.735, 10.488], [-5.015, -2.919, 10.489], [-3.774, 3.655, 10.489], [-1.268, -0.725, 10.566], [-5.026, 1.46, 10.565], [-1.254, 3.623, 10.564], [-2.516, 1.454, 10.591], [-3.888, -0.769, 11.835], [-4.94, -2.986, 11.836], [-3.75, 3.747, 11.837], [-4.995, 1.481, 11.98], [-1.308, -0.712, 11.982], [-1.249, 3.577, 11.978], [-2.515, 1.448, 12.057], [-2.941, -0.329, 13.4], [-3.857, 2.702, 13.403], [-0.768, 1.972, 13.404], [-1.26, 5.076, 13.427], [-5.684, 2.597, 14.645], [-3.188, 4.688, 14.658], [-4.98, -0.738, 14.647], [-2.519, 1.462, 14.742], [-3.784, -2.175, 15.931], [-4.42, 1.048, 15.995], [-1.222, 0.016, 15.986], [-1.908, 3.293, 15.991], [-0.621, 1.811, 17.308], [-3.146, -0.383, 17.313], [-1.268, 5.081, 17.318], [-3.793, 2.908, 17.286], [-3.131, 4.726, 18.586], [-5.663, 2.535, 18.596], [-2.523, 1.457, 18.579], [-5.052, -0.723, 18.577], [-1.269, 0.005, 19.895], [-3.762, -2.172, 19.878], [-1.892, 3.28, 19.889], [-4.396, 1.093, 19.884], [-3.768, 2.917, 21.193], [-1.238, 5.097, 21.195], [-3.159, -0.352, 21.188], [-0.628, 1.839, 21.178], [-3.143, 4.759, 22.46], [-5.668, 2.564, 22.465], [-2.496, 1.467, 22.486], [-5.021, -0.706, 22.455]]}}, {"contact_face": "(111)", "contact_strains_percent": [2.7, 2.7], "area_angstrom2": 38.4, "formula": "C140N20O14Zr24", "electron_barrier_eV": 3.47, "hole_barrier_eV": 1.83, "interface_energy_J_per_m2": -5.68, "k_mesh": [6, 6, 1], "largest_force_eV_per_angstrom": 0.323, "relaxation_settled": true, "thickest_mixed_layer_angstrom": 0.0, "contact_atoms": 44, "contact_atoms_over_3.6_angstrom_from_the_semiconductors": 36, "structure_from_the_learned_potential": {"lattice_angstrom": [[-1.259, 6.541, 0.0], [-5.035, -4.361, 0.0], [-0.021, 3.639, 37.739]], "species": ["Zr", "Zr", "Zr", "Zr", "N", "N", "N", "N", "Zr", "Zr", "Zr", "Zr", "O", "O", "O", "O", "O", "O", "O", "C", "C", "C", "C", "C", "C", "C", "C", "C", "C", "C", "C", "C", "C", "C", "C", "C", "C", "C", "C", "C", "C", "C", "C", "C", "C", "C", "C", "C", "C", "C", "C", "C", "C", "C", "C", "C", "C", "C", "C", "C", "C", "C", "C", "C", "C", "C", "C", "C", "C", "C", "C", "C", "C", "C", "C", "C", "C", "C", "C", "C", "C", "C", "C", "C", "C", "C", "C", "C", "C", "C", "C", "C", "C", "C", "C", "C", "C", "C", "C", "C", "C", "C", "C", "C", "C", "C", "C", "C", "C", "C", "C", "C", "C", "C", "C", "C", "C", "C", "C", "C", "C", "C", "C", "C", "C", "C", "C", "C", "C", "C", "C", "C", "C", "C", "C", "C", "C", "C", "C", "C", "C", "C", "C", "C", "C", "C", "C", "C", "C", "C", "C", "C", "C", "C", "C", "C", "C", "C", "C", "O", "O", "O", "O", "O", "O", "O", "Zr", "Zr", "Zr", "Zr", "N", "N", "N", "N", "Zr", "Zr", "Zr", "Zr", "N", "N", "N", "N", "Zr", "Zr", "Zr", "Zr", "N", "N", "N", "N", "Zr", "Zr", "Zr", "Zr", "N", "N", "N", "N"], "cartesian_positions_angstrom": [[-4.413, 1.834, -16.017], [-3.732, -1.457, -16.017], [-1.887, 3.958, -16.015], [-1.246, 0.719, -15.967], [-5.02, -0.01, -14.71], [-1.925, -1.047, -14.611], [-4.41, -3.354, -14.613], [-2.431, 2.19, -14.611], [-3.766, 3.626, -13.407], [-1.343, 5.594, -13.388], [-5.421, -1.809, -13.391], [-3.267, 0.544, -13.39], [-5.026, -0.01, -12.056], [-3.778, 2.134, -11.973], [-3.798, -2.164, -11.972], [-2.476, 4.374, -11.971], [-5.016, -4.234, -11.837], [-1.37, 2.124, -11.84], [-2.402, -0.084, -11.835], [-5.026, -0.0, -10.592], [-3.766, 2.17, -10.558], [-2.499, 4.367, -10.558], [-3.778, -2.18, -10.557], [-5.026, -4.337, -10.484], [-1.274, 2.165, -10.489], [-2.488, -0.014, -10.485], [-3.768, 0.72, -10.039], [-1.242, 5.088, -10.039], [-5.034, -1.453, -10.044], [-5.019, 2.908, -10.015], [-2.515, 2.912, -10.014], [-2.509, -1.464, -10.017], [-1.249, 0.725, -9.95], [-3.768, 0.721, -8.486], [-1.244, 5.082, -8.486], [-5.024, -1.45, -8.49], [-2.517, 2.908, -8.474], [-5.018, 2.912, -8.477], [-2.512, -1.466, -8.476], [-1.248, 0.721, -8.444], [-5.019, 1.45, -7.968], [-1.248, 3.631, -7.967], [-3.771, -0.731, -7.966], [-2.511, 1.452, -7.954], [-5.021, -2.904, -7.954], [-1.249, -0.74, -7.952], [-3.767, 3.631, -7.947], [-5.031, 1.447, -6.421], [-3.774, -0.728, -6.422], [-1.264, 3.634, -6.422], [-5.033, -2.906, -6.415], [-2.518, 1.453, -6.416], [-1.25, -0.728, -6.413], [-3.774, 3.631, -6.411], [-1.257, 2.182, -5.908], [0.011, -0.002, -5.902], [-2.516, -0.002, -5.907], [-5.036, -0.008, -5.905], [-3.774, -2.182, -5.905], [-2.517, 4.362, -5.901], [-3.775, 2.177, -5.902], [-5.03, 0.001, -4.363], [-2.52, 4.365, -4.363], [-2.514, 0.002, -4.367], [-3.778, -2.177, -4.364], [-1.263, 2.182, -4.367], [-5.033, -4.364, -4.362], [-3.774, 2.181, -4.364], [-5.039, -1.453, -3.855], [-1.254, 5.082, -3.854], [-3.772, 0.727, -3.856], [-5.033, 2.908, -3.854], [-1.255, 0.728, -3.854], [-2.519, 2.912, -3.851], [-2.518, -1.45, -3.851], [-5.036, -1.454, -2.313], [-1.259, 5.088, -2.313], [-3.777, 0.727, -2.313], [-5.036, 2.907, -2.313], [-1.259, 0.727, -2.313], [-2.518, 2.907, -2.313], [-2.518, -1.454, -2.313], [-3.777, -0.727, -1.799], [-5.036, 1.454, -1.799], [-2.518, 1.454, -1.799], [-3.777, 3.634, -1.799], [-5.036, -2.907, -1.799], [-1.259, 3.634, -1.799], [-1.259, -0.727, -1.799], [-3.777, -0.727, -0.257], [-5.036, 1.454, -0.257], [-2.518, 1.454, -0.257], [-3.777, 3.634, -0.257], [-5.036, -2.907, -0.257], [-1.259, 3.634, -0.257], [-1.259, -0.727, -0.257], [-2.518, 0.0, 0.257], [-3.777, 2.18, 0.257], [-1.259, 2.18, 0.257], [-2.518, 4.361, 0.257], [-3.777, -2.18, 0.257], [-5.036, 0.0, 0.257], [-1.259, 6.541, 0.257], [-2.518, 0.0, 1.799], [-3.777, 2.18, 1.799], [-1.259, 2.18, 1.799], [-2.518, 4.361, 1.799], [-3.777, -2.18, 1.799], [-5.036, 0.0, 1.799], [-1.259, 6.541, 1.799], [-1.259, 0.727, 2.313], [-2.518, 2.907, 2.313], [-5.036, -1.454, 2.313], [-1.259, 5.088, 2.313], [-2.518, -1.454, 2.313], [-3.777, 0.727, 2.313], [-5.036, 2.907, 2.313], [-1.258, 0.727, 3.853], [-2.519, 2.909, 3.855], [-5.039, -1.452, 3.857], [-1.259, 5.087, 3.852], [-2.519, -1.451, 3.853], [-3.78, 0.724, 3.856], [-5.035, 2.908, 3.855], [-1.257, -0.727, 4.363], [-5.04, 1.452, 4.369], [-2.515, 1.452, 4.363], [-3.778, 3.64, 4.367], [-1.261, 3.635, 4.373], [-3.779, -0.729, 4.373], [-5.034, -2.907, 4.372], [-1.263, -0.732, 5.898], [-5.039, 1.447, 5.907], [-3.78, 3.641, 5.904], [-2.511, 1.448, 5.902], [-1.26, 3.629, 5.916], [-3.779, -0.727, 5.918], [-5.038, -2.904, 5.916], [-3.774, 2.181, 6.394], [-2.518, 4.367, 6.422], [-2.509, -0.007, 6.422], [-1.271, 6.534, 6.413], [-1.255, 2.179, 6.436], [-3.782, -2.175, 6.432], [-5.042, -0.008, 6.433], [-3.778, 2.18, 7.901], [-2.52, 4.373, 7.965], [-2.512, -0.003, 7.964], [-0.008, -0.005, 7.955], [-1.262, 2.188, 7.992], [-5.032, -0.003, 7.987], [-3.79, -2.185, 7.989], [-5.038, 2.879, 8.428], [-3.755, 0.739, 8.431], [-2.542, 2.924, 8.429], [-2.534, -1.459, 8.501], [-1.259, 0.735, 8.501], [-1.25, 5.085, 8.503], [-5.04, -1.451, 8.538], [-5.052, 2.777, 9.779], [-2.622, 2.982, 9.779], [-3.663, 0.784, 9.782], [-2.555, -1.472, 9.916], [-1.256, 0.763, 9.917], [-1.228, 5.067, 9.917], [-5.037, -1.455, 10.003], [-4.642, 0.34, 11.335], [-3.686, -2.702, 11.336], [-1.762, 2.351, 11.335], [-1.263, -0.73, 11.353], [-3.099, 3.94, 12.557], [-5.648, 1.887, 12.557], [-2.595, 0.703, 12.558], [-5.04, -1.456, 12.656], [-3.783, 2.177, 13.916], [-0.617, 1.062, 13.962], [-1.297, 4.355, 13.963], [-3.141, -1.064, 13.964], [-1.892, 2.534, 15.245], [-4.416, 0.363, 15.245], [-1.263, -0.73, 15.267], [-3.774, -2.907, 15.245], [-5.669, 1.816, 16.525], [-3.154, 3.993, 16.524], [-5.042, -1.457, 16.53], [-2.526, 0.725, 16.524], [-0.633, 1.088, 17.842], [-3.153, -1.096, 17.842], [-1.262, 4.356, 17.841], [-3.782, 2.177, 17.844], [-4.416, 0.359, 19.161], [-1.895, 2.543, 19.16], [-3.784, -2.91, 19.154], [-1.264, -0.731, 19.16], [-5.664, 1.809, 20.439], [-3.152, 4.0, 20.439], [-5.047, -1.462, 20.44], [-2.523, 0.723, 20.418]]}, "structure_relaxed_in_r2scan": {"lattice_angstrom": [[-1.259, 6.541, 0.0], [-5.035, -4.361, 0.0], [-0.012, 3.559, 37.749]], "species": ["Zr", "Zr", "Zr", "Zr", "N", "N", "N", "N", "Zr", "Zr", "Zr", "Zr", "O", "O", "O", "O", "O", "O", "O", "C", "C", "C", "C", "C", "C", "C", "C", "C", "C", "C", "C", "C", "C", "C", "C", "C", "C", "C", "C", "C", "C", "C", "C", "C", "C", "C", "C", "C", "C", "C", "C", "C", "C", "C", "C", "C", "C", "C", "C", "C", "C", "C", "C", "C", "C", "C", "C", "C", "C", "C", "C", "C", "C", "C", "C", "C", "C", "C", "C", "C", "C", "C", "C", "C", "C", "C", "C", "C", "C", "C", "C", "C", "C", "C", "C", "C", "C", "C", "C", "C", "C", "C", "C", "C", "C", "C", "C", "C", "C", "C", "C", "C", "C", "C", "C", "C", "C", "C", "C", "C", "C", "C", "C", "C", "C", "C", "C", "C", "C", "C", "C", "C", "C", "C", "C", "C", "C", "C", "C", "C", "C", "C", "C", "C", "C", "C", "C", "C", "C", "C", "C", "C", "C", "C", "C", "C", "C", "C", "C", "O", "O", "O", "O", "O", "O", "O", "Zr", "Zr", "Zr", "Zr", "N", "N", "N", "N", "Zr", "Zr", "Zr", "Zr", "N", "N", "N", "N", "Zr", "Zr", "Zr", "Zr", "N", "N", "N", "N", "Zr", "Zr", "Zr", "Zr", "N", "N", "N", "N"], "cartesian_positions_angstrom": [[-4.425, 1.857, -15.986], [-3.738, -1.425, -15.977], [-1.91, 3.98, -15.997], [-1.262, 0.751, -15.938], [-5.044, 0.022, -14.769], [-1.908, -1.012, -14.674], [-4.448, -3.295, -14.681], [-2.458, 2.187, -14.665], [-3.781, 3.639, -13.419], [-1.34, 5.621, -13.413], [-5.46, -1.767, -13.41], [-3.29, 0.535, -13.411], [-5.036, 0.002, -12.071], [-3.782, 2.141, -11.98], [-3.817, -2.148, -11.983], [-2.479, 4.382, -11.981], [-5.022, -4.242, -11.844], [-1.366, 2.13, -11.847], [-2.419, -0.075, -11.852], [-5.03, 0.002, -10.591], [-3.772, 2.172, -10.568], [-2.508, 4.367, -10.568], [-3.785, -2.179, -10.571], [-5.034, -4.338, -10.493], [-1.277, 2.166, -10.495], [-2.497, -0.012, -10.499], [-3.774, 0.725, -10.042], [-1.252, 5.087, -10.047], [-5.035, -1.453, -10.049], [-5.026, 2.911, -10.026], [-2.521, 2.911, -10.022], [-2.517, -1.464, -10.026], [-1.257, 0.723, -9.959], [-3.77, 0.718, -8.486], [-1.245, 5.074, -8.489], [-5.021, -1.458, -8.49], [-2.519, 2.905, -8.481], [-5.018, 2.903, -8.484], [-2.506, -1.47, -8.482], [-1.248, 0.72, -8.452], [-5.024, 1.446, -7.972], [-1.248, 3.623, -7.974], [-3.764, -0.736, -7.974], [-2.51, 1.449, -7.963], [-5.019, -2.914, -7.959], [-1.246, -0.739, -7.961], [-3.768, 3.627, -7.954], [-5.027, 1.442, -6.427], [-3.774, -0.728, -6.43], [-1.256, 3.629, -6.429], [-5.033, -2.911, -6.42], [-2.52, 1.45, -6.426], [-1.252, -0.733, -6.421], [-3.773, 3.632, -6.415], [-1.259, 2.176, -5.913], [0.011, -0.008, -5.911], [-2.514, -0.003, -5.913], [-5.032, -0.009, -5.907], [-3.776, -2.182, -5.91], [-2.51, 4.357, -5.905], [-3.773, 2.175, -5.907], [-5.036, 0.002, -4.366], [-2.523, 4.367, -4.364], [-2.521, 0.003, -4.37], [-3.782, -2.176, -4.369], [-1.262, 2.183, -4.37], [-5.037, -4.361, -4.369], [-3.782, 2.185, -4.367], [-5.04, -1.452, -3.853], [-1.259, 5.087, -3.854], [-3.778, 0.731, -3.854], [-5.039, 2.911, -3.854], [-1.26, 0.728, -3.857], [-2.52, 2.911, -3.856], [-2.524, -1.449, -3.853], [-5.036, -1.454, -2.313], [-1.259, 5.088, -2.313], [-3.777, 0.727, -2.313], [-5.036, 2.907, -2.313], [-1.259, 0.727, -2.313], [-2.518, 2.907, -2.313], [-2.518, -1.454, -2.313], [-3.777, -0.727, -1.799], [-5.036, 1.454, -1.799], [-2.518, 1.454, -1.799], [-3.777, 3.634, -1.799], [-5.036, -2.907, -1.799], [-1.259, 3.634, -1.799], [-1.259, -0.727, -1.799], [-3.777, -0.727, -0.257], [-5.036, 1.454, -0.257], [-2.518, 1.454, -0.257], [-3.777, 3.634, -0.257], [-5.036, -2.907, -0.257], [-1.259, 3.634, -0.257], [-1.259, -0.727, -0.257], [-2.518, 0.0, 0.257], [-3.777, 2.18, 0.257], [-1.259, 2.18, 0.257], [-2.518, 4.361, 0.257], [-3.777, -2.18, 0.257], [-5.036, 0.0, 0.257], [-1.259, 6.541, 0.257], [-2.518, 0.0, 1.799], [-3.777, 2.18, 1.799], [-1.259, 2.18, 1.799], [-2.518, 4.361, 1.799], [-3.777, -2.18, 1.799], [-5.036, 0.0, 1.799], [-1.259, 6.541, 1.799], [-1.259, 0.727, 2.313], [-2.518, 2.907, 2.313], [-5.036, -1.454, 2.313], [-1.259, 5.088, 2.313], [-2.518, -1.454, 2.313], [-3.777, 0.727, 2.313], [-5.036, 2.907, 2.313], [-1.254, 0.726, 3.852], [-2.515, 2.906, 3.856], [-5.036, -1.454, 3.856], [-1.258, 5.084, 3.853], [-2.518, -1.452, 3.853], [-3.778, 0.724, 3.856], [-5.034, 2.909, 3.857], [-1.256, -0.728, 4.364], [-5.038, 1.45, 4.368], [-2.512, 1.449, 4.365], [-3.774, 3.638, 4.369], [-1.257, 3.632, 4.375], [-3.777, -0.729, 4.372], [-5.033, -2.907, 4.373], [-1.258, -0.731, 5.901], [-5.038, 1.451, 5.908], [-3.774, 3.638, 5.91], [-2.514, 1.447, 5.906], [-1.258, 3.63, 5.92], [-3.776, -0.729, 5.916], [-5.034, -2.908, 5.917], [-3.774, 2.179, 6.4], [-2.513, 4.367, 6.43], [-2.509, -0.009, 6.424], [-1.266, 6.536, 6.424], [-1.253, 2.177, 6.432], [-3.779, -2.177, 6.432], [-5.036, -0.007, 6.431], [-3.774, 2.178, 7.907], [-2.518, 4.37, 7.972], [-2.506, -0.008, 7.965], [-0.008, -0.006, 7.965], [-1.261, 2.18, 7.99], [-5.034, 0.002, 7.989], [-3.78, -2.184, 7.989], [-5.036, 2.881, 8.436], [-3.751, 0.734, 8.436], [-2.536, 2.919, 8.441], [-2.526, -1.462, 8.511], [-1.259, 0.733, 8.51], [-1.249, 5.086, 8.513], [-5.036, -1.453, 8.528], [-5.052, 2.784, 9.787], [-2.613, 2.978, 9.793], [-3.665, 0.771, 9.788], [-2.557, -1.473, 9.924], [-1.253, 0.767, 9.921], [-1.218, 5.055, 9.925], [-5.036, -1.456, 10.009], [-4.609, 0.316, 11.351], [-3.694, -2.712, 11.353], [-1.743, 2.375, 11.353], [-1.253, -0.729, 11.361], [-3.125, 3.922, 12.614], [-5.621, 1.845, 12.622], [-2.576, 0.724, 12.606], [-5.023, -1.472, 12.71], [-3.771, 2.16, 13.879], [-0.607, 1.054, 13.927], [-1.295, 4.336, 13.918], [-3.122, -1.07, 13.939], [-1.899, 2.533, 15.255], [-4.403, 0.362, 15.258], [-1.249, -0.741, 15.266], [-3.76, -2.933, 15.229], [-5.685, 1.784, 16.547], [-3.158, 3.972, 16.554], [-5.032, -1.487, 16.546], [-2.504, 0.689, 16.546], [-0.624, 1.052, 17.848], [-3.162, -1.121, 17.841], [-1.254, 4.33, 17.857], [-3.791, 2.143, 17.832], [-4.394, 0.327, 19.141], [-1.886, 2.5, 19.134], [-3.789, -2.943, 19.143], [-1.282, -0.758, 19.142], [-5.677, 1.749, 20.431], [-3.146, 3.938, 20.433], [-5.061, -1.498, 20.46], [-2.537, 0.671, 20.423]]}}, {"contact_face": "(100)", "contact_strains_percent": [-1.2, -4.9], "area_angstrom2": 49.4, "formula": "C198N30O18Zr30", "electron_barrier_eV": 4.13, "hole_barrier_eV": 1.16, "interface_energy_J_per_m2": -6.31, "k_mesh": [6, 2, 1], "largest_force_eV_per_angstrom": 0.311, "relaxation_settled": true, "thickest_mixed_layer_angstrom": 0.0, "contact_atoms": 60, "contact_atoms_over_3.6_angstrom_from_the_semiconductors": 50, "structure_from_the_learned_potential": {"lattice_angstrom": [[0.0, 4.361, 0.0], [-11.33, -2.18, 0.0], [4.302, 1.44, 40.019]], "species": ["N", "N", "N", "N", "N", "Zr", "Zr", "Zr", "Zr", "Zr", "N", "N", "N", "N", "N", "Zr", "Zr", "Zr", "Zr", "Zr", "O", "O", "O", "O", "O", "O", "O", "O", "O", "C", "C", "C", "C", "C", "C", "C", "C", "C", "C", "C", "C", "C", "C", "C", "C", "C", "C", "C", "C", "C", "C", "C", "C", "C", "C", "C", "C", "C", "C", "C", "C", "C", "C", "C", "C", "C", "C", "C", "C", "C", "C", "C", "C", "C", "C", "C", "C", "C", "C", "C", "C", "C", "C", "C", "C", "C", "C", "C", "C", "C", "C", "C", "C", "C", "C", "C", "C", "C", "C", "C", "C", "C", "C", "C", "C", "C", "C", "C", "C", "C", "C", "C", "C", "C", "C", "C", "C", "C", "C", "C", "C", "C", "C", "C", "C", "C", "C", "C", "C", "C", "C", "C", "C", "C", "C", "C", "C", "C", "C", "C", "C", "C", "C", "C", "C", "C", "C", "C", "C", "C", "C", "C", "C", "C", "C", "C", "C", "C", "C", "C", "C", "C", "C", "C", "C", "C", "C", "C", "C", "C", "C", "C", "C", "C", "C", "C", "C", "C", "C", "C", "C", "C", "C", "C", "C", "C", "C", "C", "C", "C", "C", "C", "C", "C", "C", "C", "C", "C", "C", "C", "C", "C", "C", "C", "C", "C", "C", "C", "C", "C", "C", "C", "C", "C", "C", "C", "C", "C", "C", "C", "C", "C", "C", "C", "C", "C", "C", "O", "O", "O", "O", "O", "O", "O", "O", "O", "Zr", "Zr", "Zr", "Zr", "Zr", "N", "N", "N", "N", "N", "Zr", "Zr", "Zr", "Zr", "Zr", "N", "N", "N", "N", "N", "Zr", "N", "Zr", "N", "Zr", "N", "Zr", "N", "Zr", "N", "Zr", "N", "Zr", "N", "Zr", "N", "Zr", "N", "Zr", "N"], "cartesian_positions_angstrom": [[-2.661, 1.098, -16.545], [-4.926, 3.27, -16.543], [-7.191, 1.097, -16.548], [-0.396, 3.271, -16.547], [-9.458, -1.088, -16.547], [-9.458, 1.092, -16.356], [-0.392, 1.09, -16.341], [-7.194, -1.086, -16.334], [-2.658, 3.275, -16.314], [-4.927, 1.09, -16.311], [-9.464, 1.092, -14.249], [-0.369, 1.088, -14.246], [-7.215, -1.075, -14.243], [-4.936, 1.087, -14.239], [-2.64, 3.286, -14.238], [-9.47, -1.091, -13.44], [-0.357, 3.237, -13.424], [-7.246, 1.136, -13.415], [-2.635, 1.154, -13.397], [-4.952, 3.215, -13.403], [-3.783, 2.182, -11.956], [-1.297, 2.163, -11.951], [-6.258, 2.195, -11.956], [-8.748, 2.153, -11.938], [-10.138, 0.029, -11.932], [-11.278, -2.132, -11.908], [-7.599, -0.037, -11.896], [-2.501, -0.029, -11.869], [-5.052, 0.042, -11.881], [-1.273, 2.177, -10.546], [-3.78, 2.187, -10.548], [-8.797, 2.18, -10.541], [-10.091, 0.002, -10.539], [-6.287, 2.188, -10.553], [-11.316, 2.182, -10.531], [-7.57, -0.002, -10.522], [-2.513, -0.001, -10.504], [-5.041, 0.0, -10.516], [-0.01, 2.908, -10.022], [-10.066, -1.454, -10.019], [-5.038, 2.906, -10.018], [-8.82, 0.728, -10.015], [-6.301, 0.732, -10.017], [-2.521, 2.904, -10.012], [-1.254, 0.727, -10.005], [-7.55, -1.454, -10.014], [-3.779, 0.732, -10.008], [-2.518, 2.899, -8.476], [-0.008, 2.901, -8.48], [-6.302, 0.734, -8.478], [-1.25, 0.726, -8.468], [-8.816, 0.726, -8.477], [-7.551, 2.908, -8.475], [-10.063, -1.464, -8.476], [-5.033, 2.906, -8.48], [-3.774, 0.731, -8.471], [-3.774, 3.631, -7.964], [-6.291, -0.724, -7.96], [-7.557, 1.456, -7.957], [-10.075, 1.443, -7.96], [-5.038, 1.456, -7.959], [-11.321, -0.728, -7.959], [-8.815, -0.729, -7.956], [-1.261, 3.628, -7.957], [-2.513, 1.451, -7.956], [-5.035, 1.452, -6.419], [-6.295, -0.721, -6.419], [-3.773, -0.724, -6.425], [-7.554, 1.454, -6.42], [-10.075, 1.451, -6.42], [-8.814, -0.727, -6.416], [-2.52, 1.454, -6.421], [-1.26, 3.63, -6.418], [-11.329, -0.728, -6.42], [-6.294, 2.185, -5.906], [-3.777, 2.184, -5.903], [-7.556, 0.001, -5.905], [-5.031, -0.003, -5.906], [-8.815, 2.178, -5.91], [-11.332, 2.179, -5.908], [-10.072, -0.002, -5.904], [-2.516, 0.001, -5.908], [-1.26, 2.176, -5.902], [-6.297, 2.183, -4.364], [-3.775, 2.182, -4.362], [-7.554, -0.001, -4.364], [-5.037, -0.0, -4.366], [-10.07, 0.003, -4.363], [-11.332, -2.182, -4.37], [-8.817, 2.183, -4.371], [-2.515, -0.001, -4.369], [-1.253, 2.183, -4.36], [-5.037, 2.906, -3.853], [-2.514, 2.908, -3.85], [-3.775, 0.726, -3.852], [0.004, 2.911, -3.847], [-1.258, 0.726, -3.851], [-8.811, 0.732, -3.852], [-10.074, -1.454, -3.853], [-6.295, 0.73, -3.852], [-7.558, -1.456, -3.853], [-5.036, 2.907, -2.313], [-2.518, 2.907, -2.313], [-3.777, 0.727, -2.313], [0.0, 2.907, -2.313], [-1.259, 0.727, -2.313], [-8.812, 0.727, -2.313], [-10.071, -1.454, -2.313], [-6.294, 0.727, -2.313], [-7.553, -1.454, -2.313], [-3.777, -0.727, -1.799], [-1.259, 3.634, -1.799], [-2.518, 1.454, -1.799], [-10.071, 1.454, -1.799], [0.0, 1.454, -1.799], [-7.553, 1.454, -1.799], [-8.812, -0.727, -1.799], [-5.036, 1.454, -1.799], [-6.294, -0.727, -1.799], [-3.777, -0.727, -0.257], [-1.259, 3.634, -0.257], [-2.518, 1.454, -0.257], [-10.071, 1.454, -0.257], [0.0, 1.454, -0.257], [-7.553, 1.454, -0.257], [-8.812, -0.727, -0.257], [-5.036, 1.454, -0.257], [-6.294, -0.727, -0.257], [-2.518, 0.0, 0.257], [0.0, 4.361, 0.257], [-1.259, 2.18, 0.257], [-8.812, 2.18, 0.257], [-10.071, 0.0, 0.257], [-6.294, 2.18, 0.257], [-7.553, 0.0, 0.257], [-3.777, 2.18, 0.257], [-5.036, 0.0, 0.257], [-2.518, 0.0, 1.799], [0.0, 4.361, 1.799], [-1.259, 2.18, 1.799], [-8.812, 2.18, 1.799], [-10.071, 0.0, 1.799], [-6.294, 2.18, 1.799], [-7.553, 0.0, 1.799], [-3.777, 2.18, 1.799], [-5.036, 0.0, 1.799], [-1.259, 0.727, 2.313], [-10.071, -1.454, 2.313], [0.0, 2.907, 2.313], [-7.553, -1.454, 2.313], [-8.812, 0.727, 2.313], [-5.036, 2.907, 2.313], [-6.294, 0.727, 2.313], [-2.518, 2.907, 2.313], [-3.777, 0.727, 2.313], [-1.255, 0.727, 3.851], [-10.07, -1.452, 3.85], [-0.001, 2.907, 3.853], [-7.554, -1.454, 3.85], [-8.815, 0.728, 3.852], [-5.038, 2.91, 3.851], [-6.293, 0.726, 3.853], [-2.518, 2.906, 3.852], [-3.776, 0.726, 3.854], [0.002, 1.453, 4.369], [-10.073, 1.456, 4.363], [-2.514, 1.453, 4.364], [-8.811, -0.726, 4.365], [-1.26, 3.634, 4.359], [-7.554, 1.453, 4.36], [-6.297, -0.728, 4.366], [-5.035, 1.456, 4.366], [-3.776, -0.73, 4.362], [-11.33, -0.728, 5.909], [-10.073, 1.451, 5.904], [-2.518, 1.457, 5.907], [-5.04, 1.452, 5.907], [-1.263, 3.636, 5.898], [-7.556, 1.456, 5.901], [-8.811, -0.726, 5.905], [-3.775, 3.634, 5.901], [-6.288, -0.724, 5.904], [-6.297, 2.183, 6.418], [-7.55, 0.0, 6.415], [-8.816, 2.181, 6.418], [-0.003, 4.358, 6.42], [-10.072, -0.003, 6.419], [-3.781, 2.181, 6.414], [-2.518, 0.002, 6.419], [-5.03, -0.0, 6.424], [-1.258, 2.184, 6.416], [-7.554, -0.001, 7.954], [-8.817, 2.179, 7.957], [-6.294, 2.183, 7.958], [-11.329, 2.181, 7.961], [-2.515, 0.002, 7.958], [-5.038, -0.001, 7.961], [-10.073, 0.0, 7.958], [-3.775, 2.18, 7.955], [-1.262, 2.181, 7.955], [-3.774, 0.724, 8.472], [-6.297, 0.727, 8.472], [-1.253, 0.728, 8.474], [-7.556, -1.453, 8.469], [-10.07, -1.451, 8.474], [-5.033, 2.908, 8.473], [-8.815, 0.724, 8.472], [-11.338, 0.725, 8.473], [-2.521, 2.91, 8.471], [-6.294, 0.725, 10.007], [-7.553, -1.455, 10.009], [-1.259, 0.725, 10.014], [-3.771, 0.727, 10.01], [-8.818, 0.726, 10.007], [-10.068, -1.45, 10.016], [-0.006, 2.91, 10.015], [-5.034, 2.912, 10.014], [-2.522, 2.904, 10.008], [-7.56, 1.45, 10.508], [-5.029, 1.457, 10.506], [-2.505, 1.458, 10.522], [-10.085, 1.455, 10.52], [-1.279, 3.634, 10.534], [-11.317, -0.728, 10.534], [-8.802, -0.726, 10.543], [-6.294, -0.731, 10.545], [-3.781, 3.632, 10.541], [-7.568, 1.485, 11.873], [-5.023, 1.416, 11.873], [-2.475, 1.491, 11.897], [-10.119, 1.411, 11.897], [-11.262, -0.764, 11.93], [-1.326, 3.658, 11.93], [-8.773, -0.715, 11.95], [-3.82, 3.614, 11.947], [-6.292, -0.73, 11.954], [-7.451, 0.295, 13.393], [-5.132, 2.596, 13.399], [-2.844, 0.311, 13.412], [-9.736, -1.785, 13.416], [-0.628, 2.534, 13.435], [-7.438, 2.523, 14.233], [-5.14, 0.363, 14.234], [-2.865, 2.525, 14.24], [-9.717, 0.364, 14.24], [-0.624, 0.353, 14.244], [-5.158, 0.356, 16.306], [-7.427, 2.531, 16.306], [-2.891, 2.532, 16.332], [-9.694, 0.356, 16.331], [-0.628, 0.354, 16.35], [-0.627, 2.534, 16.538], [-9.69, -1.824, 16.538], [-2.894, 0.35, 16.539], [-5.159, 2.538, 16.535], [-7.424, 0.35, 16.536], [-0.626, 2.533, 18.878], [-9.688, 0.353, 18.772], [-9.687, -1.828, 18.876], [-7.423, 2.532, 18.771], [-5.159, 2.533, 18.876], [-2.891, 2.532, 18.77], [-2.894, 0.352, 18.877], [-0.625, 0.352, 18.771], [-7.422, 0.352, 18.874], [-5.158, 0.353, 18.77], [-0.623, 0.351, 21.137], [-9.687, -1.829, 21.241], [-9.69, 0.351, 21.138], [-7.422, 0.351, 21.241], [-5.156, 0.351, 21.135], [-2.889, 0.352, 21.243], [-2.888, 2.532, 21.136], [-0.623, 2.531, 21.242], [-7.425, 2.531, 21.137], [-5.156, 2.531, 21.242]]}, "structure_relaxed_in_r2scan": {"lattice_angstrom": [[0.0, 4.361, 0.0], [-11.33, -2.18, 0.0], [4.299, 1.44, 39.977]], "species": ["N", "N", "N", "N", "N", "Zr", "Zr", "Zr", "Zr", "Zr", "N", "N", "N", "N", "N", "Zr", "Zr", "Zr", "Zr", "Zr", "O", "O", "O", "O", "O", "O", "O", "O", "O", "C", "C", "C", "C", "C", "C", "C", "C", "C", "C", "C", "C", "C", "C", "C", "C", "C", "C", "C", "C", "C", "C", "C", "C", "C", "C", "C", "C", "C", "C", "C", "C", "C", "C", "C", "C", "C", "C", "C", "C", "C", "C", "C", "C", "C", "C", "C", "C", "C", "C", "C", "C", "C", "C", "C", "C", "C", "C", "C", "C", "C", "C", "C", "C", "C", "C", "C", "C", "C", "C", "C", "C", "C", "C", "C", "C", "C", "C", "C", "C", "C", "C", "C", "C", "C", "C", "C", "C", "C", "C", "C", "C", "C", "C", "C", "C", "C", "C", "C", "C", "C", "C", "C", "C", "C", "C", "C", "C", "C", "C", "C", "C", "C", "C", "C", "C", "C", "C", "C", "C", "C", "C", "C", "C", "C", "C", "C", "C", "C", "C", "C", "C", "C", "C", "C", "C", "C", "C", "C", "C", "C", "C", "C", "C", "C", "C", "C", "C", "C", "C", "C", "C", "C", "C", "C", "C", "C", "C", "C", "C", "C", "C", "C", "C", "C", "C", "C", "C", "C", "C", "C", "C", "C", "C", "C", "C", "C", "C", "C", "C", "C", "C", "C", "C", "C", "C", "C", "C", "C", "C", "C", "C", "C", "C", "C", "C", "C", "C", "O", "O", "O", "O", "O", "O", "O", "O", "O", "Zr", "Zr", "Zr", "Zr", "Zr", "N", "N", "N", "N", "N", "Zr", "Zr", "Zr", "Zr", "Zr", "N", "N", "N", "N", "N", "Zr", "N", "Zr", "N", "Zr", "N", "Zr", "N", "Zr", "N", "Zr", "N", "Zr", "N", "Zr", "N", "Zr", "N", "Zr", "N"], "cartesian_positions_angstrom": [[-2.658, 1.099, -16.506], [-4.926, 3.272, -16.505], [-7.192, 1.098, -16.507], [-0.392, 3.272, -16.505], [-9.457, -1.086, -16.504], [-9.456, 1.094, -16.324], [-0.394, 1.093, -16.311], [-7.191, -1.084, -16.303], [-2.659, 3.278, -16.285], [-4.926, 1.093, -16.285], [-9.461, 1.092, -14.227], [-0.37, 1.088, -14.225], [-7.214, -1.08, -14.223], [-4.937, 1.088, -14.221], [-2.643, 3.284, -14.219], [-9.467, -1.09, -13.433], [-0.354, 3.238, -13.419], [-7.236, 1.139, -13.401], [-2.635, 1.154, -13.388], [-4.946, 3.218, -13.402], [-3.782, 2.182, -11.959], [-1.299, 2.172, -11.954], [-6.238, 2.191, -11.956], [-8.75, 2.152, -11.942], [-10.129, 0.038, -11.943], [-11.276, -2.14, -11.91], [-7.598, -0.03, -11.892], [-2.495, -0.03, -11.88], [-5.038, 0.029, -11.883], [-1.269, 2.182, -10.551], [-3.775, 2.185, -10.552], [-8.791, 2.176, -10.545], [-10.085, 0.006, -10.55], [-6.28, 2.185, -10.552], [-11.314, 2.187, -10.531], [-7.571, 0.0, -10.519], [-2.513, 0.0, -10.518], [-5.041, -0.001, -10.518], [-0.003, 2.909, -10.029], [-10.058, -1.447, -10.03], [-5.029, 2.905, -10.016], [-8.821, 0.729, -10.022], [-6.3, 0.73, -10.016], [-2.518, 2.908, -10.022], [-1.259, 0.732, -10.02], [-7.545, -1.456, -10.019], [-3.775, 0.73, -10.017], [-2.524, 2.905, -8.482], [-0.004, 2.907, -8.482], [-6.298, 0.732, -8.476], [-1.255, 0.731, -8.481], [-8.811, 0.732, -8.483], [-7.546, 2.906, -8.479], [-10.067, -1.455, -8.484], [-5.034, 2.906, -8.478], [-3.781, 0.734, -8.479], [-3.781, 3.639, -7.964], [-6.29, -0.724, -7.966], [-7.552, 1.456, -7.963], [-10.068, 1.454, -7.97], [-5.038, 1.459, -7.96], [-11.328, -0.727, -7.97], [-8.811, -0.726, -7.972], [-1.261, 3.636, -7.969], [-2.519, 1.452, -7.966], [-5.036, 1.456, -6.421], [-6.291, -0.724, -6.426], [-3.778, -0.726, -6.423], [-7.552, 1.453, -6.426], [-10.069, 1.453, -6.426], [-8.812, -0.726, -6.425], [-2.522, 1.451, -6.426], [-1.258, 3.634, -6.427], [-11.332, -0.727, -6.428], [-6.297, 2.183, -5.91], [-3.777, 2.183, -5.907], [-7.551, 0.0, -5.912], [-5.036, 0.002, -5.91], [-8.808, 2.18, -5.91], [-11.328, 2.178, -5.912], [-10.073, -0.001, -5.912], [-2.516, -0.002, -5.91], [-1.264, 2.18, -5.914], [-6.293, 2.18, -4.368], [-3.776, 2.181, -4.366], [-7.554, -0.003, -4.368], [-5.032, 0.0, -4.368], [-10.071, -0.001, -4.369], [-11.329, -2.181, -4.368], [-8.809, 2.181, -4.366], [-2.519, -0.006, -4.368], [-1.26, 2.181, -4.37], [-5.036, 2.908, -3.854], [-2.519, 2.904, -3.848], [-3.774, 0.727, -3.851], [-0.0, 2.907, -3.851], [-1.26, 0.723, -3.854], [-8.811, 0.726, -3.853], [-10.069, -1.456, -3.853], [-6.293, 0.728, -3.857], [-7.55, -1.455, -3.854], [-5.036, 2.907, -2.313], [-2.518, 2.907, -2.313], [-3.777, 0.727, -2.313], [0.0, 2.907, -2.313], [-1.259, 0.727, -2.313], [-8.812, 0.727, -2.313], [-10.071, -1.454, -2.313], [-6.294, 0.727, -2.313], [-7.553, -1.454, -2.313], [-3.777, -0.727, -1.799], [-1.259, 3.634, -1.799], [-2.518, 1.454, -1.799], [-10.071, 1.454, -1.799], [0.0, 1.454, -1.799], [-7.553, 1.454, -1.799], [-8.812, -0.727, -1.799], [-5.036, 1.454, -1.799], [-6.294, -0.727, -1.799], [-3.777, -0.727, -0.257], [-1.259, 3.634, -0.257], [-2.518, 1.454, -0.257], [-10.071, 1.454, -0.257], [0.0, 1.454, -0.257], [-7.553, 1.454, -0.257], [-8.812, -0.727, -0.257], [-5.036, 1.454, -0.257], [-6.294, -0.727, -0.257], [-2.518, 0.0, 0.257], [0.0, 4.361, 0.257], [-1.259, 2.18, 0.257], [-8.812, 2.18, 0.257], [-10.071, 0.0, 0.257], [-6.294, 2.18, 0.257], [-7.553, 0.0, 0.257], [-3.777, 2.18, 0.257], [-5.036, 0.0, 0.257], [-2.518, 0.0, 1.799], [0.0, 4.361, 1.799], [-1.259, 2.18, 1.799], [-8.812, 2.18, 1.799], [-10.071, 0.0, 1.799], [-6.294, 2.18, 1.799], [-7.553, 0.0, 1.799], [-3.777, 2.18, 1.799], [-5.036, 0.0, 1.799], [-1.259, 0.727, 2.313], [-10.071, -1.454, 2.313], [0.0, 2.907, 2.313], [-7.553, -1.454, 2.313], [-8.812, 0.727, 2.313], [-5.036, 2.907, 2.313], [-6.294, 0.727, 2.313], [-2.518, 2.907, 2.313], [-3.777, 0.727, 2.313], [-1.258, 0.724, 3.854], [-10.07, -1.453, 3.852], [0.004, 2.909, 3.854], [-7.552, -1.455, 3.85], [-8.811, 0.724, 3.854], [-5.037, 2.907, 3.852], [-6.296, 0.728, 3.854], [-2.523, 2.904, 3.854], [-3.777, 0.729, 3.853], [0.001, 1.454, 4.372], [-10.066, 1.454, 4.374], [-2.517, 1.452, 4.37], [-8.809, -0.73, 4.372], [-1.261, 3.629, 4.368], [-7.555, 1.455, 4.37], [-6.296, -0.727, 4.37], [-5.036, 1.454, 4.371], [-3.779, -0.724, 4.368], [-11.329, -0.73, 5.916], [-10.07, 1.452, 5.917], [-2.521, 1.456, 5.913], [-5.037, 1.457, 5.912], [-1.258, 3.63, 5.912], [-7.557, 1.457, 5.912], [-8.81, -0.729, 5.914], [-3.775, 3.634, 5.909], [-6.294, -0.731, 5.911], [-6.296, 2.179, 6.43], [-7.551, 0.0, 6.424], [-8.815, 2.181, 6.43], [0.001, 4.357, 6.431], [-10.07, -0.003, 6.427], [-3.78, 2.182, 6.427], [-2.517, -0.0, 6.423], [-5.035, 0.001, 6.419], [-1.259, 2.177, 6.427], [-7.552, -0.002, 7.965], [-8.815, 2.182, 7.972], [-6.29, 2.181, 7.971], [-11.324, 2.172, 7.974], [-2.512, 0.005, 7.965], [-5.041, -0.003, 7.961], [-10.075, 0.0, 7.97], [-3.778, 2.182, 7.969], [-1.264, 2.177, 7.968], [-3.776, 0.722, 8.48], [-6.297, 0.726, 8.483], [-1.247, 0.724, 8.486], [-7.551, -1.452, 8.486], [-10.069, -1.451, 8.491], [-5.035, 2.911, 8.487], [-8.814, 0.723, 8.482], [-11.341, 0.719, 8.491], [-2.521, 2.912, 8.483], [-6.294, 0.72, 10.02], [-7.548, -1.455, 10.025], [-1.246, 0.722, 10.026], [-3.773, 0.726, 10.023], [-8.818, 0.723, 10.021], [-10.065, -1.452, 10.033], [-0.009, 2.905, 10.035], [-5.041, 2.91, 10.025], [-2.525, 2.905, 10.023], [-7.56, 1.451, 10.517], [-5.031, 1.456, 10.522], [-2.498, 1.452, 10.528], [-10.086, 1.454, 10.539], [-1.282, 3.633, 10.555], [-11.31, -0.732, 10.559], [-8.798, -0.727, 10.554], [-6.294, -0.731, 10.56], [-3.789, 3.63, 10.553], [-7.57, 1.475, 11.881], [-5.024, 1.428, 11.888], [-2.472, 1.481, 11.904], [-10.117, 1.416, 11.917], [-11.26, -0.764, 11.954], [-1.324, 3.66, 11.95], [-8.772, -0.722, 11.961], [-3.824, 3.617, 11.959], [-6.291, -0.734, 11.967], [-7.447, 0.296, 13.395], [-5.135, 2.594, 13.41], [-2.851, 0.314, 13.412], [-9.73, -1.784, 13.428], [-0.622, 2.538, 13.441], [-7.436, 2.527, 14.228], [-5.144, 0.364, 14.231], [-2.869, 2.53, 14.232], [-9.713, 0.363, 14.235], [-0.624, 0.358, 14.235], [-5.157, 0.357, 16.295], [-7.424, 2.533, 16.293], [-2.892, 2.534, 16.314], [-9.689, 0.357, 16.318], [-0.626, 0.356, 16.333], [-0.626, 2.536, 16.514], [-9.69, -1.822, 16.515], [-2.89, 0.352, 16.517], [-5.157, 2.539, 16.515], [-7.424, 0.351, 16.515], [-0.626, 2.535, 18.855], [-9.69, 0.355, 18.749], [-9.687, -1.825, 18.854], [-7.424, 2.534, 18.749], [-5.16, 2.536, 18.855], [-2.892, 2.534, 18.748], [-2.895, 0.354, 18.855], [-0.625, 0.355, 18.748], [-7.422, 0.354, 18.854], [-5.158, 0.355, 18.749], [-0.625, 0.354, 21.132], [-9.69, -1.825, 21.238], [-9.692, 0.355, 21.134], [-7.424, 0.354, 21.239], [-5.157, 0.354, 21.132], [-2.892, 0.355, 21.24], [-2.889, 2.536, 21.132], [-0.626, 2.534, 21.238], [-7.427, 2.534, 21.133], [-5.158, 2.534, 21.24]]}}], "notes_on_the_results": {"notes": ["the search could add or remove atoms at the chemical potentials given, as if from a reservoir, and the interface energy includes what that gained; had the two crystals been their only source, with pure elements left over, the same cells would give −4.81 J/m², or less if those elements reacted in turn"]}, "run_times": ["structure search with the learned potential PET-MAD, 4 runs (198 to 276 atoms): 1,554 to 2,733 s each on 16 vCPUs (AMD EPYC).", "r²SCAN relaxation in our DFT code, 3 runs (198 to 276 atoms): 108 to 354 s each on 16 vCPUs (AMD EPYC).", "r²SCAN single point in our DFT code, 3 runs (198 to 276 atoms): 642 to 794 s each on 16 vCPUs (AMD EPYC, Intel Xeon)."]}